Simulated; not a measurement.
{"formula": "TlBi(SeO4)2", "space_group": "R-3", "property": "Bader charges", "method": {"name": "r²SCAN, with Bader's analysis of the density", "program": "our DFT code", "known_error": "In our tests on over 100 crystals, our DFT code's and VASP's mean charges of an element differed by 0.01 e in the median, and by about 0.3 e at most, in perchlorates, where our DFT code's match a calculation with all the electrons."}, "notes": ["Sites are numbered by element in the order of the structure's list, and are given only where an element's atoms differ by 0.05 e or more.", "A Bader charge is not an oxidation state: in a salt it's usually smaller, and in an alloy it also counts how the atoms share the space.", "Our own script averages the atoms' charges, and gives any maximum of the density on a bond between two like atoms of a non-metal or metalloid to those atoms.", "The values leave out spin–orbit coupling.", "The remaining notes are on the crystal's structure and ground state.", "With spin–orbit coupling a gap in r²SCAN is usually too narrow, so it needn't be nearer the real one than the gap without."], "caution": "The crystal's structure or ground state is in some doubt; see the notes after the results.", "structure": {"cell": {"a": 5.305, "c": 24.467}, "sites": [["Tl", "3a", 0, 0, 0], ["Bi", "3b", 0, 0, 0.5], ["Se", "6c", 0, 0, 0.2477], ["O", "6c", 0, 0, 0.3139], ["O", "18f", -0.0036, 0.2916, 0.2239]], "relaxed_in": "r²SCAN", "starting_structure": "a calculated one from the Alexandria database"}, "values": {"mean_charges_e": {"Tl": 0.87, "Bi": 2.17, "Se": 2.95, "O": -1.12}, "charges_of_unlike_sites_e": {"O1": -1.07, "O2": -1.13}, "mean_basin_volumes_Å3": {"Tl": 29.5, "Bi": 17.9, "Se": 8.5, "O": 16.8}}, "ground_state": {"method": "r²SCAN", "program": "our DFT code", "energy_above_hull_meV_per_atom": 17, "magnetic_order": "none"}, "notes_on_the_results": {"notes": ["The remaining notes are on the crystal's structure and ground state.", "The crystal lies 17 meV per atom above another structure of this formula, one built by analogy with a form of TlBiS₂O₈, in space group C2/c.", "Without spin–orbit coupling, a wide gap in r²SCAN of an oxide of Bi is typically within about 10% of the measured edge of absorption."]}, "run_times": {"this_property": ["Our DFT code, r²SCAN single point with Bader charges (12 atoms, 196 k-points): 19 s on 4 vCPUs (Intel Xeon)."]}}